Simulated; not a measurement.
{"formula": "BaZn(BO3)F", "space_group": "P-6", "property": "core-level shift in X-ray photoemission", "of": {"line": "O 1s", "reference": "IrO₂, in space group 136"}, "method": {"name": "r²SCAN without spin–orbit coupling, with a core electron taken out of one atom in a supercell of 42 atoms, and the valence electrons relaxed (ΔSCF). Our own script subtracts the reference crystal's result", "program": "VASP 6.6.1, with our DFT code and pydefect 0.10.1 for a charged supercell's images", "known_error": "In our tests on 16 lines of oxides with a gap, 11 shifts were 0.4 to 1.5 eV above the measured ones, by 1.1 on average, and the others, which were Ti's and those of the narrow-gap Bi₂O₂Se, were up to 0.8 below them."}, "notes": ["The hole leaves the supercell charged. The screening part includes a correction of +0.85 eV for its periodic images, with the electrons' permittivity of 2.8 to 3.0 that our DFT code gives in r²SCAN.", "Counted from the valence band's top, as the known error's measurements of such crystals are too, a shift tells as much of that top as of the atom's charge. Counted from the Fermi level, as most spectra are, the line would lie higher by up to that top's real distance from the conduction band. The top is r²SCAN's, whose error differs between kinds of state, so a small shift between two crystals with unlike tops may be the functional's.", "A positive shift is a higher binding energy than the reference's. The initial-state part is from the level's depth in the ground state, and the screening part is positive where the hole is screened less well than in the reference. Satellites, vibrations and surfaces are left out.", "The level's depth is from the crystal's own cell, and the screening part from two runs of the supercell with the same settings, with the hole and without. There the hole's atom is a species of its own, and the others may have softer PAW files.", "The reference was calculated at its measured structure.", "The remaining notes are on the crystal's structure and ground state.", "The gap in r²SCAN is typically 20 to 30% too narrow, by our tests."], "values": {"binding_energy_from_the_valence_band_top_eV": 529.06, "binding_energy_shift_eV": -0.94, "initial_state_part_eV": -3.46, "screening_part_eV": 2.51, "counted_from": "the valence band's top", "reference_counted_from": "the Fermi level"}, "structure": {"cell": {"a": 5.062, "c": 4.294}, "sites": [["Ba", "1a", 0, 0, 0], ["Zn", "1d", "1/3", "2/3", 0.5], ["B", "1f", "2/3", "1/3", 0.5], ["O", "3k", 0.3837, 0.074, 0.5], ["F", "1c", "1/3", "2/3", 0]], "relaxed_in": "r²SCAN", "starting_structure": "a measured one from the Crystallography Open Database"}, "ground_state": {"method": "r²SCAN", "program": "our DFT code", "energy_above_hull_meV_per_atom": 8, "magnetic_order": "none"}, "run_times": {"this_property": ["Our DFT code, r²SCAN DFPT permittivity and Born charges with their ground state (7 atoms, 150 k-points, further k-points of its own for the field's response): 13 s on 4 vCPUs (AMD EPYC).", "pydefect, image-charge correction: 2 s on 4 vCPUs (Intel Xeon).", "Its runs, timed or not, include those on its reference."]}}